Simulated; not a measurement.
{"formula": "VPd5", "space_group": "Cmmm", "property": "relaxed structure and formation energy", "method": {"name": "r²SCAN", "program": "dft", "known_error": "On magnetic metals in our tests, it missed measured formation enthalpies by 0.08 eV per atom and volumes by 2% on average. Its competing phases and elements may have used one too. Put on one zero, their energies agreed within 0.13 meV per atom in nine of ten, but about one magnetic run in fifty ended in another state."}, "notes": ["A learned potential took the relaxation's first steps, and DFT finished it. No distortion of lower symmetry was looked for, except any that an order of spins or orbitals brings, so the crystal may be unstable against one.", "The hull is built from a list of measured and predicted phases of these elements, in the same method. Most of those were relaxed by a learned potential and then loosely by DFT, which in a few left the potential's cell as it was.", "In our tests the cohesive energies of 22 transition metals missed by 0.4 eV per atom on average, and a compound carries its elements' errors in proportion.", "The states at the Fermi level are averaged over about 0.1 eV.", "A label such as Pd1 counts that element's sites, in the structure's order.", "The formation energy is relative to bcc V and fcc Pd (ferromagnetic in r²SCAN, unlike the real metal; the moments lower it by about 10 meV per atom).", "Our list of phases has no other structure of this formula, so none was compared.", "r²SCAN can give a metal moments that are too large, or that the real one lacks, and can choose the wrong order."], "values": {"formation_energy_eV_per_atom": -0.224, "energy_above_hull_meV_per_atom": 0, "cohesive_energy_eV_per_atom": 4.42, "band_gap_eV": 0.0, "states_at_fermi_level_per_eV_per_atom": 1.03, "unenhanced_sommerfeld_coefficient_mJ_per_K2_per_mol_of_atoms": 2.43, "density_g_per_cm3": 11.0, "volume_Å3_per_atom": 14.66, "magnetic_order": "antiferromagnetic", "kind_of_order_is_decided_in_this_method": true, "net_moment_μB_per_formula_unit": 0.0, "dimensions_of_bonding": 3, "is_polar": false, "nearest_neighbours_Å": {"V–Pd": 2.7, "Pd–Pd": 2.71}, "neighbours": {"V": "12 Pd (4 at 2.70, 4 at 2.73 and 4 at 2.75 Å) [cuboctahedron]", "Pd1": "8 Pd (4 at 2.71 and 4 at 2.72 Å) and 4 V at 2.75 Å [cuboctahedron]", "Pd2": "2 V at 2.70 Å and 10 Pd at 2.71 to 2.84 Å [cuboctahedron]", "Pd3": "10 Pd at 2.72 to 2.82 Å and 2 V at 2.73 Å [cuboctahedron]"}, "shortest_distances_of_other_pairs_Å": {"V–V": 3.88}, "lowest_mixture_of_other_formulas": [{"formula": "VPd8", "space_group": "I4/mmm", "share_of_atoms": 0.6, "formation_energy_eV_per_atom": -0.173, "structure_is_by_analogy": true}, {"formula": "VPd3", "space_group": "I4/mmm", "share_of_atoms": 0.4, "formation_energy_eV_per_atom": -0.278, "structure_is_from": "the Materials Project"}], "energy_above_that_mixture_meV_per_atom": -9}, "structure": {"cell": {"a": 3.878, "b": 11.662, "c": 3.89}, "sites": [["V", "2a", 0, 0, 0], ["Pd", "2c", 0.5, 0, 0.5], ["Pd", "4i", 0, 0.3388, 0], ["Pd", "4j", 0, 0.1638, 0.5]], "relaxed_in": "r²SCAN", "before_relaxation": {"source": "a calculated one, made by putting other elements into a structure from the Materials Project or the Crystallography Open Database and relaxing it with the learned potential PET-OMat", "space_group": "Cmmm", "cell": {"a": 3.932, "b": 11.555, "c": 3.929}, "sites": [["V", "2a", 0, 0, 0], ["Pd", "2c", 0.5, 0, 0.5], ["Pd", "4i", 0, 0.3409, 0], ["Pd", "4j", 0, 0.1622, 0.5]]}}, "notes_on_the_results": {"notes": ["The relaxed crystal is itself among the listed phases, one from Alexandria."]}, "run_times": {"relaxation_and_ground_state": ["The learned potential PET-OMat, first guess at the structure, which DFT may not use (6 atoms): 13 s on 4 vCPUs (AMD EPYC).", "r²SCAN single point, 9 runs: from 8 s (6 atoms, 120 k-points, spin-polarised) to 40 s (12 atoms, 240 k-points, spin-polarised, light settings) on 4 vCPUs, summing to 3.6 min.", "r²SCAN single point, 4 runs (12 atoms, spin-polarised): from 13 s (270 k-points, light settings) to 37 s (486 k-points) on 16 vCPUs (AMD EPYC), summing to 78 s.", "r²SCAN relaxation, 2 runs (spin-polarised, 5 steps): 26 s (6 atoms, 480 k-points) and 41 s (12 atoms, 486 k-points) on 16 vCPUs.", "r²SCAN single point with band energies (12 atoms, 486 k-points, bands at 320 k-points, spin-polarised): 47 s on 16 vCPUs (AMD EPYC).", "Together these used 66 vCPU-minutes."]}}